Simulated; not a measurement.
{"formula": "Ti3Zn2Al2", "space_group": "Immm", "property": "plasma frequency and Fermi velocity", "method": {"name": "r²SCAN", "program": "The DFT code and BoltzTraP2 26.3.1", "known_error": "In our tests on 28 metals, its plasma frequencies missed the measured ones by 13% in the median and were mostly too high, most of all in the magnets Fe and FeSn, at 1.7 and 2.6 times the measured."}, "notes": ["BoltzTraP2 interpolated the bands from 6202 irreducible k-points. The sums over the Fermi surface are at 300 K, without spin–orbit coupling, averaged over magnetic domains. The plasma frequency is Drude's, unscreened. All electrons are taken to have one mean free path λ, which isn't calculated. Correlations that make electrons heavier are left out.", "These are the figures of the magnetic order that is given, and can change much with that order."], "caution": "The crystal's structure or ground state is in some doubt; see the notes after the results.", "structure": {"cell": {"a": 2.969, "b": 4.165, "c": 17.877}, "sites": [["Ti", "2a", 0, 0, 0], ["Ti", "4j", 0.5, 0, 0.2945], ["Zn", "4i", 0, 0, 0.4328], ["Al", "4j", 0.5, 0, 0.1416]], "relaxed_in": "r²SCAN", "starting_structure": "a calculated one from the Alexandria database"}, "values": {"plasma_frequency_eV": 2.57, "rms_fermi_velocity_1e5_m_per_s": 2.91, "resistivity_times_mean_free_path_1e-16_ohm_m2": 23.8, "lowest_plasma_frequency_eV": 2.18, "highest_plasma_frequency_eV": 3.03, "resistivity_times_mean_free_path_along_best_axis_1e-16_ohm_m2": 18.2, "resistivity_times_mean_free_path_along_worst_axis_1e-16_ohm_m2": 30.7}, "ground_state": {"method": "r²SCAN", "program": "dft", "energy_above_hull_meV_per_atom": 46, "magnetic_order": "antiferromagnetic"}, "notes_on_the_results": {"notes": ["The plasma frequency is 3.03 eV along a, 2.42 along b and 2.18 along c, with a root mean square of 2.57. On their own k-mesh, these sums have 0.47 states per eV and atom at the Fermi level.", "The resistivity times λ is 18.2 × 10⁻¹⁶ Ω m² along a, 26.0 along b and 30.7 along c, with a harmonic mean of 23.8.", "The remaining notes are on the crystal's structure and ground state.", "Another structure of this formula, one from Alexandria in space group Cmmm, lies 33 meV per atom below the crystal.", "Only some starts reach its moments, and DFT often gives such a metal moments that the real one lacks, so this one's may not be real.", "In its magnetic order, a distortion strains the crystal by up to 1.3% and shifts atoms by up to 0.08 Å, which is averaged out in the structure that is given."]}, "run_times": {"this_property": ["r²SCAN single point with band energies, 18 runs (14 atoms, 480 k-points, spin-polarised): from 45 s (bands at 320 k-points) to 1.8 min (bands at 776 k-points) on 16 vCPUs (Intel Xeon), summing to 21 min.", "BoltzTraP2, band interpolation and Boltzmann transport, 4 runs (14 atoms): from 6 s (18 bands, 104 irreducible k-points) to 26 s (20 bands, 2,018 irreducible k-points) on 4 vCPUs (AMD EPYC), summing to 46 s.", "BoltzTraP2, band interpolation and Boltzmann transport (14 atoms, 20 bands, 6,202 irreducible k-points): 1.7 min on 32 vCPUs (Intel Xeon).", "Together these used 6.6 vCPU-hours."]}}